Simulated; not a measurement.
{"formula": "Y4Ti2Nb2O15", "space_group": "Imm2", "property": "second-order optical susceptibility", "method": {"name": "r²SCAN perturbation theory to third order, for the electrons at low frequency with the ions held", "program": "The DFT code, with our own scripts for the figures over directions", "known_error": "In our tests on 17 crystals with gaps over 1.5 eV in r²SCAN, a main entry was typically 15% from the one measured with infrared light and at worst 3 times it, in NaNO₂, and small entries were far rougher."}, "notes": ["The response has local fields but no excitons, and keeps r²SCAN's own gap, which is about 3.2 eV on its k-mesh, though a mesh can miss the band edges.", "d is half of χ⁽²⁾, in Voigt's notation with x, y and z along a, b and c. Symmetry, and Kleinman's at low frequency, gives the entries that aren't listed, and all change sign in the inverted crystal.", "A powder's d is Kurtz and Perry's root mean square over orientations, which ignores phase matching. The largest d is a size, without its sign.", "Miller's ratio is the powder's d over the cube of the mean linear susceptibility.", "The remaining notes are on the crystal's structure and ground state.", "In a wide-gap oxide of Ti, V, Nb, Ta, Mo or W, the gap in r²SCAN is typically 0 to 15% below the measured edge of absorption, by our tests."], "caution": "Some of these results are doubtful; see the notes after them.", "values": {"powder_d_pm_per_V": 6.03, "largest_d_with_pump_and_harmonic_polarised_alike_pm_per_V": 10.2, "light_polarised_for_that_d": "along c", "d_pm_per_V": {"d33": -10.2, "d31": -4.07, "d32": -2.04}, "refractive_indices_for_light_polarised": {"along a": 2.382, "along b": 2.321, "along c": 2.306}, "miller_ratio_pm_per_V": 0.068}, "structure": {"cell": {"a": 7.14, "b": 7.277, "c": 10.229}, "sites": [["Y", "4c", 0.2483, 0, 0], ["Y", "4d", 0, 0.2446, 0.2443], ["Ti", "4c", 0.2346, 0, 0.5086], ["Nb", "4d", 0, 0.2377, 0.7444], ["O", "2a", 0, 0, 0.1256], ["O", "2a", 0, 0, 0.4001], ["O", "2a", 0, 0, 0.6341], ["O", "2a", 0, 0, 0.8606], ["O", "2b", 0, 0.5, 0.0658], ["O", "2b", 0, 0.5, 0.3688], ["O", "2b", 0, 0.5, 0.6688], ["O", "8e", 0.2024, 0.3008, 0.8626], ["O", "8e", 0.2293, 0.2295, 0.6117]], "relaxed_in": "r²SCAN", "starting_structure": "a calculated one from the Alexandria database"}, "ground_state": {"method": "r²SCAN", "program": "dft", "energy_above_hull_meV_per_atom": 66, "magnetic_order": "none"}, "notes_on_the_results": {"notes": ["A vibration at Γ is imaginary, at 63i cm⁻¹, so in r²SCAN the crystal would distort, unless zero-point motion or heat holds it. The values are for the structure as it stands."]}, "run_times": {"this_property": ["r²SCAN DFPT Raman tensors and χ⁽²⁾ with their ground state (23 atoms, 3×3×3 k-mesh, further k-points of its own for the field's response): 3.1 min on 16 vCPUs (Intel Xeon)."]}}